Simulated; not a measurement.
{"material": "amorphous Mg₀.₉Ca₀.₁O₁ on 4H-SiC", "family": "amorphous insulators on GaN and silicon carbide", "design": {"channel": "4H-SiC", "host": "Mg", "guest": "Ca", "share": 0.1, "nitrogen": 0}, "what": "one cell of amorphous Mg₀.₉Ca₀.₁O₁", "formula": "Ca7Mg58O65", "method": "Quenched from the melt with the learned potential PET-MAD, which also gave the vibrations, and relaxed with its cell in r²SCAN (our DFT code). The gap with vibrations is from one snapshot, so its difference from the gap at rest is noisy. A gap is at Γ. It passes over one filled level for every 20 anions, and up to as many empty ones that are spread over fewer than ten atoms. The optical permittivity is from r²SCAN in VASP.", "check_against_measurements": {"summary": "Barriers for holes were compared with 18 photoemission values from three groups, mostly of simple oxides on GaN. A change of insulator within one group's values was 0.63 eV off, against 1.03 eV for predicting no change, but among the metal oxides alone it was hardly better than predicting no change. Barriers for electrons failed the same check (1.6 eV off, no better than no change), and oxynitrides, the interface's own dipole and the other properties are unchecked.", "properties": {"barrier for holes": {"bar": "missed, with an error in a change of 0.63 eV, where 0.5 was allowed and predicting no change gives 1.03", "least_change_taken_as_resolved": "0.65 eV"}}, "failed": {"barrier for electrons": "an error in a change of 1.63 eV, against a bar of 0.50 and 1.60 for predicting no change"}}, "known_limit": "Against 12 measured cases on GaN and SiC, ten of this method's conduction edges were within about 0.8 eV, as often high as low. MgO's was about 3 eV too low, and that of an oxide of Al and Ti 1.5 eV too high. So a change in the barrier for electrons between insulators was no better than predicting none.", "caveats": ["By our own rule, a cell is partly crystallised if its cations' strongest Bragg peak is over half a perfect crystal's. Glassy ones have 0.15 to 0.4 of it, and some lie between.", "The hybrid's gaps of these glasses can miss those of real films by about 2 eV either way. Silica's is 9.9 eV against a measured 8.9 (Afanas'ev and Stesmans, 2000), and MgO's barriers on GaN are 2.3 eV for holes and 0.1 for electrons, against a measured 1.2 and 2.8 (Supardan and colleagues, 2019)."], "quench_ps": 14.1, "partly_crystallised": false, "density_g_cm3": 2.877, "optical_permittivity_zz": 2.95, "gap_ev": {"r2scan": 3.37, "hse06": 4.298, "dielectric_dependent_pbe0": 5.853, "dielectric_dependent_pbe0_with_vibrations": 5.68}, "cations": {"Ca": {"anions_around": 5.857, "median_bond_angstrom": 2.447}, "Mg": {"anions_around": 4.448, "median_bond_angstrom": 2.006}}, "largest_force_left_ev_angstrom": 0.048, "structure_from_learned_potential": {"lattice_angstrom": [[11.633, 0.0, 0.0], [0.0, 11.633, 0.0], [0.0, 0.0, 11.633]], "sites_fractional": [["O", 0.4231, 0.0451, 0.865], ["O", 0.1867, 0.5261, 0.0575], ["Ca", 0.0534, 0.3903, 0.5751], ["O", 0.2757, 0.5259, 0.7918], ["O", 0.9184, 0.941, 0.5389], ["Mg", 0.1561, 0.9148, 0.3247], ["Mg", 0.3829, 0.3018, 0.5416], ["Mg", 0.5654, 0.2294, 0.6923], ["O", 0.5392, 0.7132, 0.4524], ["Mg", 0.9236, 0.9298, 0.9304], ["O", 0.185, 0.1678, 0.115], ["Mg", 0.6352, 0.1982, 0.1013], ["Mg", 0.7103, 0.2181, 0.3461], ["Mg", 0.9248, 0.8287, 0.4158], ["O", 0.8634, 0.9247, 0.2868], ["Ca", 0.2827, 0.0723, 0.7244], ["O", 0.0208, 0.3398, 0.0165], ["Mg", 0.5619, 0.6597, 0.172], ["Mg", 0.7134, 0.2871, 0.9018], ["O", 0.8851, 0.7135, 0.6771], ["Mg", 0.8862, 0.3122, 0.1211], ["Ca", 0.4553, 0.4016, 0.0146], ["Mg", 0.8511, 0.0375, 0.1588], ["Mg", 0.5975, 0.6844, 0.9204], ["O", 0.0755, 0.056, 0.3556], ["O", 0.3956, 0.2416, 0.7011], ["Mg", 0.7616, 0.0968, 0.7947], ["O", 0.4642, 0.4253, 0.4408], ["O", 0.1012, 0.292, 0.3632], ["Mg", 0.9091, 0.0654, 0.4215], ["Mg", 0.5988, 0.466, 0.7467], ["O", 0.9103, 0.5403, 0.9093], ["O", 0.5071, 0.5577, 0.642], ["O", 0.5373, 0.9787, 0.3944], ["O", 0.3726, 0.4291, 0.1944], ["O", 0.1296, 0.0821, 0.6063], ["Mg", 0.4471, 0.2152, 0.8733], ["O", 0.6685, 0.6169, 0.7857], ["Mg", 0.9509, 0.386, 0.8219], ["Mg", 0.0011, 0.5732, 0.2833], ["Mg", 0.8347, 0.8749, 0.6658], ["Mg", 0.071, 0.1789, 0.2425], ["O", 0.1453, 0.8698, 0.164], ["Mg", 0.7991, 0.5035, 0.3542], ["Mg", 0.8074, 0.3173, 0.6105], ["Mg", 0.4227, 0.6147, 0.7723], ["Mg", 0.4382, 0.5908, 0.4944], ["O", 0.4026, 0.707, 0.2088], ["O", 0.7298, 0.3391, 0.0587], ["O", 0.0202, 0.7848, 0.9034], ["O", 0.4082, 0.7792, 0.7812], ["O", 0.3823, 0.9563, 0.6121], ["O", 0.6733, 0.8543, 0.6223], ["Mg", 0.6825, 0.9615, 0.3043], ["Mg", 0.0104, 0.5083, 0.0475], ["Mg", 0.3861, 0.0133, 0.46], ["O", 0.3334, 0.1759, 0.433], ["Mg", 0.316, 0.1059, 0.005], ["O", 0.648, 0.3531, 0.6343], ["O", 0.9548, 0.4832, 0.4254], ["Mg", 0.0431, 0.7129, 0.7256], ["O", 0.0791, 0.5975, 0.6012], ["Mg", 0.2827, 0.6027, 0.9421], ["O", 0.4567, 0.5868, 0.9431], ["Mg", 0.6742, 0.8596, 0.0851], ["Mg", 0.1618, 0.1591, 0.459], ["Mg", 0.6842, 0.6901, 0.3728], ["O", 0.1825, 0.0211, 0.9153], ["Mg", 0.1589, 0.6685, 0.4591], ["Mg", 0.3174, 0.8066, 0.6407], ["O", 0.8905, 0.4634, 0.1966], ["Ca", 0.4356, 0.1082, 0.242], ["O", 0.0908, 0.8152, 0.4387], ["O", 0.7419, 0.0767, 0.4173], ["O", 0.6729, 0.0296, 0.1463], ["O", 0.3021, 0.6683, 0.5455], ["O", 0.8412, 0.2509, 0.7921], ["O", 0.5711, 0.855, 0.9528], ["O", 0.891, 0.1983, 0.2474], ["O", 0.7298, 0.584, 0.5029], ["Mg", 0.4739, 0.8216, 0.3437], ["O", 0.2961, 0.2895, 0.9257], ["Mg", 0.872, 0.6913, 0.986], ["Mg", 0.6325, 0.6871, 0.6102], ["Mg", 0.123, 0.0086, 0.0784], ["Mg", 0.6276, 0.4457, 0.5024], ["O", 0.5616, 0.3391, 0.8515], ["O", 0.6367, 0.7996, 0.2444], ["O", 0.3252, 0.9194, 0.3285], ["O", 0.2557, 0.7676, 0.9773], ["O", 0.158, 0.8353, 0.6982], ["Ca", 0.0565, 0.176, 0.919], ["Mg", 0.9023, 0.5855, 0.5532], ["O", 0.5781, 0.2485, 0.2542], ["Mg", 0.8275, 0.5842, 0.7683], ["O", 0.7563, 0.3548, 0.4221], ["O", 0.8341, 0.8474, 0.0461], ["Mg", 0.2887, 0.5789, 0.1939], ["O", 0.6961, 0.6485, 0.0521], ["O", 0.9315, 0.2249, 0.5331], ["O", 0.9667, 0.0539, 0.0407], ["Ca", 0.2547, 0.3998, 0.3623], ["Mg", 0.7403, 0.4993, 0.1191], ["O", 0.6411, 0.532, 0.2608], ["Mg", 0.6486, 0.0002, 0.5313], ["O", 0.0837, 0.2898, 0.7573], ["O", 0.246, 0.3944, 0.5731], ["Mg", 0.8746, 0.7802, 0.1984], ["Mg", 0.3158, 0.8478, 0.1678], ["Mg", 0.1958, 0.3424, 0.0546], ["Mg", 0.0833, 0.9242, 0.5731], ["Mg", 0.3991, 0.8564, 0.9388], ["Mg", 0.5189, 0.4029, 0.2827], ["Mg", 0.5418, 0.0289, 0.9938], ["Mg", 0.2547, 0.349, 0.7657], ["Mg", 0.1056, 0.7476, 0.0568], ["Mg", 0.9865, 0.1445, 0.6714], ["O", 0.6703, 0.1275, 0.9314], ["O", 0.6418, 0.0872, 0.6758], ["Mg", 0.9302, 0.3183, 0.382], ["Ca", 0.5342, 0.9284, 0.7415], ["O", 0.392, 0.968, 0.0826], ["O", 0.8959, 0.0, 0.7782], ["O", 0.1724, 0.5756, 0.3176], ["Mg", 0.1666, 0.8625, 0.8617], ["O", 0.9793, 0.6629, 0.1236], ["O", 0.8631, 0.6869, 0.3416], ["O", 0.4705, 0.1881, 0.0487], ["O", 0.8882, 0.4567, 0.6751], ["Mg", 0.2332, 0.5487, 0.6363]]}, "structure_after_r2scan": {"lattice_angstrom": [[11.556, -0.069, 0.144], [-0.069, 11.519, -0.331], [0.144, -0.331, 11.851]], "sites_fractional": [["O", 0.4254, 0.0602, 0.8442], ["O", 0.1925, 0.5049, 0.0636], ["Ca", 0.0531, 0.3991, 0.5607], ["O", 0.2694, 0.531, 0.7878], ["O", 0.9065, 0.9436, 0.5363], ["Mg", 0.1626, 0.9233, 0.323], ["Mg", 0.3843, 0.3076, 0.54], ["Mg", 0.5678, 0.2201, 0.6881], ["O", 0.53, 0.6895, 0.3941], ["Mg", 0.9182, 0.9106, 0.9336], ["O", 0.2003, 0.1678, 0.1247], ["Mg", 0.6306, 0.1893, 0.0996], ["Mg", 0.709, 0.2224, 0.3359], ["Mg", 0.9316, 0.8385, 0.4016], ["O", 0.8619, 0.9289, 0.2878], ["Ca", 0.2743, 0.08, 0.7211], ["O", 0.0214, 0.3222, 0.0029], ["Mg", 0.5721, 0.6526, 0.2225], ["Mg", 0.7183, 0.2786, 0.9055], ["O", 0.8683, 0.7076, 0.6933], ["Mg", 0.8954, 0.2929, 0.1142], ["Ca", 0.4519, 0.4065, 0.0247], ["Mg", 0.8595, 0.0328, 0.1629], ["Mg", 0.6103, 0.665, 0.9426], ["O", 0.0775, 0.062, 0.3605], ["O", 0.3981, 0.2509, 0.6948], ["Mg", 0.7624, 0.0824, 0.7972], ["O", 0.4657, 0.4291, 0.4474], ["O", 0.1066, 0.3028, 0.367], ["Mg", 0.9084, 0.0769, 0.4209], ["Mg", 0.5897, 0.4616, 0.7504], ["O", 0.9223, 0.528, 0.9153], ["O", 0.5164, 0.578, 0.6509], ["O", 0.5507, 0.9563, 0.4135], ["O", 0.3855, 0.4402, 0.2043], ["O", 0.1245, 0.0923, 0.6035], ["Mg", 0.445, 0.2267, 0.8685], ["O", 0.6808, 0.5969, 0.8059], ["Mg", 0.9604, 0.3778, 0.8244], ["Mg", 0.0033, 0.5783, 0.2813], ["Mg", 0.8317, 0.8702, 0.6631], ["Mg", 0.0805, 0.1802, 0.2511], ["O", 0.1438, 0.8861, 0.1627], ["Mg", 0.7893, 0.5239, 0.3642], ["Mg", 0.8021, 0.3256, 0.5808], ["Mg", 0.4113, 0.63, 0.7726], ["Mg", 0.4471, 0.6006, 0.5002], ["O", 0.4071, 0.7162, 0.1902], ["O", 0.7387, 0.3219, 0.0628], ["O", 0.0294, 0.7793, 0.9048], ["O", 0.3686, 0.7946, 0.787], ["O", 0.3729, 0.9587, 0.6025], ["O", 0.6749, 0.8312, 0.5982], ["Mg", 0.6822, 0.9716, 0.3036], ["Mg", 0.0151, 0.4963, 0.0538], ["Mg", 0.3969, 0.0184, 0.4547], ["O", 0.3369, 0.1787, 0.4299], ["Mg", 0.3184, 0.0982, 0.9884], ["O", 0.6426, 0.35, 0.6292], ["O", 0.9521, 0.5004, 0.4243], ["Mg", 0.0325, 0.7278, 0.7348], ["O", 0.074, 0.6092, 0.6056], ["Mg", 0.2704, 0.5892, 0.9452], ["O", 0.449, 0.6024, 0.9335], ["Mg", 0.6678, 0.8773, 0.0799], ["Mg", 0.1647, 0.1687, 0.4617], ["Mg", 0.6836, 0.7329, 0.4421], ["O", 0.1819, 0.0229, 0.9105], ["Mg", 0.1565, 0.6737, 0.4625], ["Mg", 0.2986, 0.8152, 0.637], ["O", 0.908, 0.4482, 0.1977], ["Ca", 0.4006, 0.1306, 0.2258], ["O", 0.096, 0.8236, 0.4364], ["O", 0.7401, 0.0927, 0.4195], ["O", 0.6858, 0.0384, 0.1523], ["O", 0.3021, 0.6698, 0.5473], ["O", 0.8578, 0.2314, 0.8005], ["O", 0.5778, 0.8426, 0.9425], ["O", 0.902, 0.1967, 0.2464], ["O", 0.7268, 0.5874, 0.52], ["Mg", 0.473, 0.827, 0.3241], ["O", 0.2999, 0.3007, 0.9183], ["Mg", 0.8694, 0.6739, 0.0024], ["Mg", 0.6703, 0.6717, 0.6598], ["Mg", 0.1233, 0.0157, 0.0707], ["Mg", 0.6244, 0.4475, 0.506], ["O", 0.5713, 0.338, 0.8544], ["O", 0.6456, 0.8113, 0.2311], ["O", 0.3345, 0.9362, 0.3127], ["O", 0.2503, 0.7544, 0.9921], ["O", 0.1437, 0.8504, 0.6979], ["Ca", 0.0261, 0.1506, 0.8943], ["Mg", 0.9011, 0.5876, 0.5636], ["O", 0.5684, 0.2402, 0.2553], ["Mg", 0.8402, 0.5684, 0.7833], ["O", 0.7574, 0.3622, 0.4188], ["O", 0.8281, 0.8359, 0.0491], ["Mg", 0.292, 0.5841, 0.1933], ["O", 0.7091, 0.6245, 0.0643], ["O", 0.9346, 0.2343, 0.5219], ["O", 0.965, 0.0482, 0.0365], ["Ca", 0.2621, 0.4136, 0.3638], ["Mg", 0.7494, 0.4801, 0.1298], ["O", 0.6505, 0.5091, 0.2619], ["Mg", 0.6665, 0.9972, 0.5299], ["O", 0.0904, 0.2931, 0.7501], ["O", 0.2447, 0.3999, 0.5687], ["Mg", 0.8223, 0.7733, 0.207], ["Mg", 0.3129, 0.8528, 0.1547], ["Mg", 0.1889, 0.326, 0.0426], ["Mg", 0.0737, 0.9336, 0.5741], ["Mg", 0.4109, 0.8048, 0.9542], ["Mg", 0.5228, 0.4001, 0.2887], ["Mg", 0.5304, 0.0251, 0.9677], ["Mg", 0.2546, 0.3544, 0.7627], ["Mg", 0.0929, 0.7584, 0.0616], ["Mg", 0.9893, 0.1781, 0.6611], ["O", 0.6691, 0.118, 0.9307], ["O", 0.6463, 0.0746, 0.678], ["Mg", 0.9321, 0.337, 0.3613], ["Ca", 0.5159, 0.9262, 0.7258], ["O", 0.3931, 0.9612, 0.059], ["O", 0.8843, 0.9724, 0.7896], ["O", 0.1741, 0.5829, 0.318], ["Mg", 0.1926, 0.8535, 0.8616], ["O", 0.9774, 0.6591, 0.1311], ["O", 0.8427, 0.6974, 0.3526], ["O", 0.4648, 0.1929, 0.0419], ["O", 0.8905, 0.4476, 0.6743], ["Mg", 0.2267, 0.5551, 0.6378]]}, "run_times": ["r²SCAN and HSE06 on the channel's crystal in our DFT code (8 atoms): 8 s on 16 vCPUs (Intel Xeon).", "melt, quench and vibrations of the glass with PET-MAD, 6 runs (130 atoms): 2,389 to 3,656 s each on 4 vCPUs (AMD EPYC).", "r²SCAN relaxation of the glass in our DFT code, 6 runs (130 atoms): 219 to 812 s each on 16 vCPUs (Intel Xeon).", "levels of the glass in our DFT code, once with HSE06 and twice with dielectric-dependent PBE0, 6 runs (130 atoms): 384 to 831 s each on 16 vCPUs (Intel Xeon).", "melt and quench of the insulator on the channel with PET-MAD, 10 runs (300 atoms): 843 to 1,859 s each on 16 vCPUs (AMD EPYC, Intel Xeon).", "r²SCAN relaxation of the stack in our DFT code, 10 runs (396 atoms): 159 to 641 s each on 16 vCPUs (Intel Xeon)."]}